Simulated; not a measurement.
{"formula": "GeCl2", "space_group": "C2/c", "property": "effective masses", "method": {"name": "r²SCAN+rVV10 without spin–orbit coupling or phonons, as the bare bands' conductivity masses, averaged over each edge's carriers at 300 K", "program": "The DFT code and BoltzTraP2 26.3.1", "known_error": "In our tests against HSE06 with spin–orbit coupling, r²SCAN's mean masses were 8% off for the electrons of 12 semiconductors and 13% off for the holes of nine, which were mostly too light."}, "notes": ["A carrier's mass is the harmonic mean over directions.", "The distance to the next band is the least at one k-point, among the states within 0.1 eV of the edge.", "Coordinates of k are in the reciprocal axes of the conventional cell.", "The remaining notes are on the crystal's structure and ground state.", "The gap of a halide in r²SCAN+rVV10 is typically 25 to 35% too narrow, by our tests."], "caution": "The crystal's structure or ground state is in some doubt; see the notes after the results.", "values": {"electron_mass_mₑ": 0.67, "electron_masses_by_direction_mₑ": {"along a": 0.49, "along b": 0.73, "normal to the ab plane": 0.93}, "electron_density_of_states_mass_mₑ": 0.66, "effective_density_of_conduction_states_at_300_K_per_cm3": 1.4e+19, "conduction_bottom_at": "zone-boundary point k = (0, 1, 0)", "distance_to_the_next_conduction_band_eV": 0.77, "hole_mass_mₑ": 0.93, "hole_masses_by_direction_mₑ": {"at 3° from [10−1]": 0.59, "along b": 0.8, "at 18° from [101]": 3.5}, "hole_density_of_states_mass_mₑ": 1.2, "effective_density_of_valence_states_at_300_K_per_cm3": 3.1e+19, "valence_top_at": "zone-boundary point k = (0, 1, 0)", "distance_to_the_next_valence_band_eV": 0.49}, "structure": {"cell": {"a": 8.609, "b": 7.714, "c": 6.506, "beta": 133.04}, "sites": [["Ge", "4e", 0, 0.1182, 0.25], ["Cl", "8f", 0.2294, 0.0793, 0.8029]], "relaxed_in": "r²SCAN+rVV10", "starting_structure": "a calculated one from the Open Quantum Materials Database"}, "ground_state": {"method": "r²SCAN+rVV10", "program": "dft", "energy_above_hull_meV_per_atom": 46, "magnetic_order": "none"}, "notes_on_the_results": {"notes": ["The remaining notes are on the crystal's structure and ground state.", "The crystal's relaxation moved far from the starting structure.", "Another structure of this formula, one from our own calculations in space group Pnma, lies 18 meV per atom below the crystal."]}, "run_times": {"this_property": ["r²SCAN+rVV10 single point with band energies (6 atoms, 60 k-points, bands at 100 k-points): 9 s on 4 vCPUs (Intel Xeon).", "r²SCAN+rVV10 single point with band energies, 4 runs (6 atoms, 60 k-points): from 4 s (bands at 260 k-points) to 7 s (bands at 320 k-points) on 16 vCPUs, summing to 22 s.", "BoltzTraP2, band interpolation and Boltzmann transport (6 atoms, 2 bands, 607 irreducible k-points): 7 s on 4 vCPUs (AMD EPYC).", "Together these used 6.9 vCPU-minutes."]}}